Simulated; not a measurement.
{"formula": "K2PbPuS4", "space_group": "P2/m", "property": "electric field gradients and quadrupole couplings", "method": {"name": "r²SCAN+rVV10", "program": "dft", "known_error": "In our tests on 74 crystals, none a known magnet or with a U, 83 quadrupole couplings lay typically 10% from the measured ones, but small ones can be far off, and in four salts with nearly degenerate d orbitals Fe's Mössbauer splittings were mostly 1.6 to 3 times too large."}, "notes": ["The gradients are for atoms at rest. Vzz is the tensor's principal value of largest size. A coupling is the size of eQVzz/h, for the isotope's tabulated quadrupole moment Q (Stone, IAEA, INDC(NDS)-0833, 2021). A site's number counts its element's sites in the structure's order.", "Spin–orbit coupling is left out, which can move the gradients at and beside Pb and Pu. In our tests it moved some heavy elements' by next to nothing, and Bi's in Bi₂Se₃ by over half.", "We haven't compared a gradient at Pb with measurement, so the known error doesn't cover it.", "The gradients are those of the magnetic state, whose order, uneven filling of the orbitals or slight distortion can give a site a gradient or an asymmetry that the structure's symmetry forbids. Where it makes a site's atoms differ, the largest is given. An NQR line leaves out the hyperfine field of that order, which would split it.", "The remaining notes are on the crystal's structure and ground state.", "A partly filled 5f shell has several states in r²SCAN, and a calculation can end in one that is up to 0.1 eV per atom above the lowest, with another gap and another ranking of the magnetic orders.", "r²SCAN puts the filled 5f levels of plutonium too high and the empty ones too low, so the real gap may be much wider than r²SCAN's.", "r²SCAN+rVV10 can choose the wrong magnetic order, or give one to a crystal that really has none."], "caution": "The crystal's structure or ground state is in some doubt; see the notes after the results.", "values": {"sites": {"K1": {"Vzz_1e21_V_per_m2": -1.07, "asymmetry": 0.59, "Vzz_axis": "at 42° to its shortest bond (to S)", "isotope": "39K", "quadrupole_coupling_size_MHz": 1.56, "highest_NQR_line_MHz": 0.825}, "K2": {"Vzz_1e21_V_per_m2": -1.75, "asymmetry": 0.52, "Vzz_axis": "at 42° to its shortest bond (to S)", "isotope": "39K", "quadrupole_coupling_size_MHz": 2.56, "highest_NQR_line_MHz": 1.33}, "Pb": {"Vzz_1e21_V_per_m2": 2.72, "asymmetry": 0.29}, "Pu": {"Vzz_1e21_V_per_m2": null}, "S1": {"Vzz_1e21_V_per_m2": -2.69, "asymmetry": 0.32, "isotope": "33S", "quadrupole_coupling_size_MHz": 4.51, "highest_NQR_line_MHz": 2.3}, "S2": {"Vzz_1e21_V_per_m2": 1.9, "asymmetry": 0.17, "isotope": "33S", "quadrupole_coupling_size_MHz": 3.18, "highest_NQR_line_MHz": 1.6}}}, "structure": {"cell": {"a": 7.267, "b": 4.152, "c": 7.562, "beta": 108.1}, "sites": [["K", "1a", 0, 0, 0], ["K", "1e", 0.5, 0.5, 0], ["Pb", "1f", 0, 0.5, 0.5], ["Pu", "1g", 0.5, 0, 0.5], ["S", "2m", 0.2648, 0, 0.7099], ["S", "2n", 0.2849, 0.5, 0.2964]], "relaxed_in": "r²SCAN+rVV10", "starting_structure": "a calculated one from the Alexandria database"}, "ground_state": {"method": "r²SCAN+rVV10", "program": "dft", "energy_above_hull_meV_per_atom": 0, "magnetic_order": "antiferromagnetic"}, "notes_on_the_results": {"notes": ["In 10²¹ V/m², Vzz comes out as +22.0 (asymmetry 0.10) at Pu. That isn't given as a value, since the f shell may be partly filled, and this calculation can't be relied on for which of its orbitals are filled.", "The remaining notes are on the crystal's structure and ground state.", "The ground state's moments on plutonium are the spins alone, without the orbital moments that spin–orbit coupling brings. The real moments on plutonium, and their order, may be quite different, or they may vanish."]}, "run_times": {"this_property": ["r²SCAN+rVV10 single point with electric field gradients (16 atoms, 100 k-points, spin-polarised): 51 s on 16 vCPUs (Intel Xeon)."]}}